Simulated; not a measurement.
{"formula": "YCr2MoO6", "space_group": "R3", "property": "orbital make-up of the electronic states", "method": {"name": "r²SCAN+U (U = 1 eV on Cr and 2.7 eV on Mo), with Löwdin's projections of the states", "program": "our DFT code", "known_error": "In our tests on eleven compounds of Cr to Ni, VASP's U, which acts on other orbitals than our DFT code's, gave the d states 1 to 9 points more of the valence edge, in one made the lowest empty state another band's, and moved the d states' centre up by up to 0.4 eV and the anion's p down by up to 0.6 in the five where those were compared, while another choice of orbitals often changes a share by 10 to 60% of itself."}, "notes": ["Our DFT code projects the states on free atoms' orbitals, made orthogonal by Löwdin's method, and our own script averages over energy, so counts and shares are approximate.", "A shell's centre is the mean energy of the middle 80% of its filled states, over all its element's atoms, and its marks are the means around their 10% and 90% points. Its count includes its share of the bonds, so a formally empty shell has one too.", "What a shell has below the lowest energy that is counted, as in the 2s bands of N, O and F, is left out, so its count can be short.", "Energies are from the valence-band top, and states are counted down to −12 eV. A shell may have gaps between its marks, so its centre is a mean and needn't be a level. Weight in a distant band can pull a mark far out, and the centre too.", "The U lowers the filled states of the shell that it acts on and raises the empty ones, so these figures depend on its size.", "The shares of the highest filled and the lowest empty state are means over any states that are degenerate with them. Those within 0.3 eV can differ, since a flatter band nearby can outweigh that state.", "The rest of the states lies in shells that aren't named, such as most elements' outer s, or in no orbital, as between the atoms. Most metals' empty p shells aren't projected on, so their neighbours' counts and shares take in part of that weight.", "The d shell of Y is wide enough to take in part of the neighbours' states, so its weight in the filled states can be too high.", "The remaining notes are on the crystal's structure and ground state.", "In r²SCAN+U, our DFT code puts Mo₂O₃, of which our lists have no measured sample, 0.2 eV per Mo below a mixture of Mo and MoO₂, with the metal at its fitted energy. VASP, whose U acts on other orbitals, puts it 0.1 eV above. So the energy of a reaction in which trivalent Mo changes its valence is unsure by a few tenths of an eV per Mo, which can bear on the energy above the hull.", "The gap in r²SCAN+U may be too narrow, but a U on Mo or W can also open a gap in a crystal that is really a metal.", "r²SCAN+U can choose the wrong magnetic order, or give one to a crystal that really has none."], "values": {"filled_shells": {"Y 4d": {"electrons_per_atom": 1.2, "centre_eV": -4.28, "lower_mark_eV": -6.0, "upper_mark_eV": -1.7}, "Cr 3d": {"electrons_per_atom": 4.1, "centre_eV": -2.65, "lower_mark_eV": -5.5, "upper_mark_eV": -0.6}, "Mo 4d": {"electrons_per_atom": 4.1, "centre_eV": -2.51, "lower_mark_eV": -5.9, "upper_mark_eV": -0.2}, "O 2p": {"electrons_per_atom": 5.0, "centre_eV": -3.79, "lower_mark_eV": -5.7, "upper_mark_eV": -1.6}}, "shares_within_0.3_eV_of_the_valence_band_top_percent": {"Mo 4d": 60, "O 2p": 32, "Cr 3d": 3, "Y 4d": 1, "the rest": 3}, "shares_within_0.3_eV_of_the_conduction_band_bottom_percent": {"Cr 3d": 74, "O 2p": 12, "Mo 4d": 2, "Y 4d": 1, "the rest": 11}, "shares_of_the_highest_filled_state_percent": {"Mo 4d": 57, "O 2p": 37, "Cr 3d": 2, "Y 4d": 1, "the rest": 2}, "shares_of_the_lowest_empty_state_percent": {"Cr 3d": 77, "O 2p": 9, "Mo 4d": 2, "the rest": 12}, "other_spins_edge_below_the_valence_band_top_eV": 0.42, "other_spins_edge_above_the_conduction_band_bottom_eV": 0.95, "top_and_bottom_have_opposite_spins": true}, "structure": {"cell": {"a": 5.306, "c": 13.758}, "sites": [["Y", "3a", 0, 0, 0], ["Cr", "3a", 0, 0, 0.2168], ["Cr", "3a", 0, 0, 0.7237], ["Mo", "3a", 0, 0, 0.5196], ["O", "9b", 0.0521, 0.3461, 0.7934], ["O", "9b", 0.0736, 0.7229, 0.291]], "relaxed_in": "r²SCAN+U (U = 1 eV on Cr and 2.7 eV on Mo)", "starting_structure": "a calculated one from the Alexandria database"}, "ground_state": {"method": "r²SCAN+U", "program": "our DFT code", "energy_above_hull_meV_per_atom": 78, "magnetic_order": "ferrimagnetic"}, "run_times": {"this_property": ["Our DFT code, r²SCAN+U single point with density of states (10 atoms, 6×6×6 k-mesh, 13×13×13 k-mesh for the density of states, spin-polarised): 66 s on 16 vCPUs (AMD EPYC)."]}}